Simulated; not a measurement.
{"formula": "La2O2S", "space_group": "P-3m1", "property": "Seebeck coefficient against doping and temperature", "of": {"carriers": "electrons"}, "method": {"name": "Boltzmann equation at a constant relaxation time, on HSE06's bands with spin–orbit coupling, as our own script fitted them to its levels and r²SCAN's", "program": "The DFT code and BoltzTraP2 26.3.1"}, "notes": ["BoltzTraP2 interpolated the bands from 126 k-points that symmetry leaves distinct, and misses further points near the edges by about 1 meV.", "Each mass is that of one parabolic band with as many electrons and the same conductivity or Seebeck coefficient.", "The values without an axis are for grains of all orientations side by side.", "While one sign of carrier conducts, the coefficient depends on how the relaxation time changes with energy, and not on its length. The second set of values has scattering in proportion to the density of states, which in doped crystals missed measurements by more, nearly always falling short, and sometimes had the wrong sign.", "Doping only moves the Fermi level in the static crystal's bands, which is crude at 10²¹ per cm³. Phonon drag and polarons are left out, and whether the crystal can be so doped or so heated isn't calculated.", "The remaining notes are on the crystal's structure and ground state.", "The gap in r²SCAN is typically 20 to 30% too narrow, by our tests."], "caution": "Some of these results are doubtful; see the notes after them.", "values": {"net_doping_per_cm3": [1e+18, 1e+19, 1e+20, 1e+21], "seebeck_coefficient_microvolt_per_K": {"300 K": [-531, -335, -157, -73], "600 K": [-653, -455, -267, -125], "900 K": [-727, -529, -335, -164]}, "seebeck_coefficient_with_scattering_by_density_of_states_microvolt_per_K": {"300 K": [-472, -277, -101, -7], "600 K": [-564, -366, -175, -39], "900 K": [-629, -431, -237, -78]}, "seebeck_coefficient_by_axis_microvolt_per_K": {"a": {"300 K": [-528, -331, -152, -61], "600 K": [-639, -441, -252, -108], "900 K": [-707, -509, -315, -143]}, "c": {"300 K": [-540, -344, -168, -89], "600 K": [-678, -481, -293, -146], "900 K": [-757, -559, -365, -189]}}, "conductivity_over_relaxation_time_1e18_per_ohm_m_s": {"300 K": [0.032, 0.32, 3.1, 24], "600 K": [0.028, 0.27, 2.7, 22], "900 K": [0.023, 0.23, 2.2, 19]}, "conductivity_over_relaxation_time_by_axis_1e18_per_ohm_m_s": {"a": {"300 K": [0.034, 0.33, 3.2, 21], "600 K": [0.027, 0.27, 2.5, 18], "900 K": [0.021, 0.2, 2.0, 16]}, "c": {"300 K": [0.03, 0.3, 3.0, 29], "600 K": [0.029, 0.29, 2.9, 28], "900 K": [0.028, 0.28, 2.8, 27]}}, "fermi_level_above_the_conduction_band_bottom_eV": {"300 K": [-0.1, -0.03, 0.04, 0.19], "600 K": [-0.25, -0.13, -0.01, 0.17], "900 K": [-0.45, -0.27, -0.08, 0.13]}, "conductivity_mass_in_electron_masses": {"300 K": [0.87, 0.88, 0.91, 1.2], "600 K": [1.0, 1.0, 1.1, 1.3], "900 K": [1.2, 1.2, 1.3, 1.5]}, "seebeck_mass_in_electron_masses": {"300 K": [1.3, 1.3, 1.4, 2.5], "600 K": [1.7, 1.7, 1.8, 2.4], "900 K": [2.0, 2.0, 2.1, 2.3]}, "highest_power_factor_over_relaxation_time_1e10_W_per_m_K2_s": {"300 K": 12, "600 K": 34, "900 K": 52}, "doping_at_that_power_factor_per_cm3": {"300 K": 1e+21, "600 K": 1e+21, "900 K": 1e+21}, "seebeck_coefficient_at_that_power_factor_microvolt_per_K": {"300 K": -73, "600 K": -125, "900 K": -164}, "with_a_coefficient_of_at_least_100_microvolt_per_K": {"highest_power_factor_over_relaxation_time_1e10_W_per_m_K2_s": {"300 K": 9.0}, "doping_at_that_power_factor_per_cm3": {"300 K": 3e+20}, "seebeck_coefficient_at_that_power_factor_microvolt_per_K": {"300 K": -100}}, "gap_of_these_bands_eV": 4.06}, "structure": {"cell": {"a": 4.059, "c": 6.963}, "sites": [["La", "2d", "1/3", "2/3", 0.2807], ["O", "2d", "1/3", "2/3", 0.6277], ["S", "1a", 0, 0, 0]], "relaxed_in": "r²SCAN", "starting_structure": "a measured one from the Crystallography Open Database"}, "ground_state": {"method": "r²SCAN", "program": "dft", "energy_above_hull_meV_per_atom": 0, "magnetic_order": "none"}, "notes_on_the_results": {"notes": ["The bands are r²SCAN's, corrected by a fit to HSE06's own levels at 60 k-points. Near the edges the fit misses a point that is left out of it by about 3 meV, on average.", "The bands have a gap of 4.06 eV, against a gap of 3.34 eV in r²SCAN with spin–orbit coupling. HSE06 places f bands only roughly, so these results would be unreliable if the narrow f bands of La lay near a band edge, which this calculation doesn't tell.", "Within 0.3 eV of their bottom, the conduction bands have minima at K (2 valleys), at M (3 valleys, 0.15 eV higher) and at Γ (one valley, 0.20 eV higher). Valleys with a barrier of under 15 meV between them count as one.", "The highest power factor is sought among the dopings of 10¹⁷ to 10²¹ per cm³ that give the coefficient the carriers' own sign, and leave the Fermi level within 0.5 eV of the gap. At 300, 600 and 900 K it is still rising at one of those limits. At 300 K its coefficient is under 100 μV/K in size, so the carriers' own conduction of heat would leave a poor thermoelectric."], "on_the_method": {"known_error": "In our only tests with gaps over 1 eV in r²SCAN, on three oxides and TiCoSb, whose gaps reach 2.2 eV, it fell short of all 14 measured coefficients, typically by a third."}}, "run_times": {"this_property": ["r²SCAN+SOC single point with band energies, 3 runs (5 atoms, 144 k-points): from 11 s (bands at 4 k-points) to 22 s (bands at 54 k-points) on 4 vCPUs (AMD EPYC), summing to 49 s.", "r²SCAN+SOC single point with band energies (5 atoms, 144 k-points, bands at 104 k-points): 12 s on 16 vCPUs (AMD EPYC).", "Gaussian-process model of a hybrid's correction to the bands, 3 runs: 2 s each on 4 vCPUs (AMD EPYC), summing to 6 s.", "HSE06+SOC single point with band energies, 2 runs (5 atoms, 75 k-points, light settings): 49 s (bands at 20 k-points) and 53 s (bands at 28 k-points) on 16 vCPUs (AMD EPYC).", "BoltzTraP2, band interpolation and Boltzmann transport (5 atoms, 5 bands, 126 irreducible k-points): 7 s on 4 vCPUs (AMD EPYC).", "BoltzTraP2, band interpolation and search for valleys (5 atoms, 5 bands, 126 irreducible k-points): 2 s on 4 vCPUs (Intel Xeon).", "Together these used 35 vCPU-minutes."]}}